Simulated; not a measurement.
{"formula": "Y2TiPt4Si3", "space_group": "P-4m2", "property": "electric field gradients and quadrupole couplings", "method": {"name": "r²SCAN", "program": "dft", "known_error": "These runs use the DFT code's usual PAW data, as the ground state did."}, "notes": ["The gradients are for atoms at rest. Vzz is the tensor's principal value of largest size. A coupling is the size of eQVzz/h, for the isotope's tabulated quadrupole moment Q (Stone, IAEA, INDC(NDS)-0833, 2021). A site's number counts its element's sites in the structure's order.", "Spin–orbit coupling is left out, which can move the gradients at and beside Pt. In our tests it moved some heavy elements' by next to nothing, and Bi's in Bi₂Se₃ by over half.", "The gradients are those of the magnetic state, whose order, uneven filling of the orbitals or slight distortion can give a site a gradient or an asymmetry that the structure's symmetry forbids. Where it makes a site's atoms differ, the largest is given. An NQR line leaves out the hyperfine field of that order, which would split it."], "caution": "Some of these results are doubtful; see the notes after them.", "structure": {"cell": {"a": 4.097, "c": 10.48}, "sites": [["Y", "2g", 0, 0.5, 0.2602], ["Ti", "1a", 0, 0, 0], ["Pt", "1c", 0.5, 0.5, 0.5], ["Pt", "1d", 0, 0, 0.5], ["Pt", "2g", 0, 0.5, 0.8596], ["Si", "1b", 0.5, 0.5, 0], ["Si", "2g", 0, 0.5, 0.6348]], "relaxed_in": "r²SCAN", "starting_structure": "a calculated one from the Alexandria database"}, "values": {"sites": {"Y": {"Vzz_1e21_V_per_m2": -3.99, "asymmetry": 0.81}, "Ti": {"Vzz_1e21_V_per_m2": 0.12, "asymmetry": 0.0, "isotope": "49Ti", "quadrupole_coupling_size_MHz": 0.728, "highest_NQR_line_MHz": 0.156}, "Pt1": {"Vzz_1e21_V_per_m2": -11.5, "asymmetry": 0.0, "Vzz_axis": "along c"}, "Pt2": {"Vzz_1e21_V_per_m2": -7.96, "asymmetry": 0.0, "Vzz_axis": "along c"}, "Pt3": {"Vzz_1e21_V_per_m2": 20.9, "asymmetry": 0.15, "Vzz_axis": "at right angles to c"}, "Si1": {"Vzz_1e21_V_per_m2": 2.1, "asymmetry": 0.0}, "Si2": {"Vzz_1e21_V_per_m2": -1.72, "asymmetry": 0.17}}}, "ground_state": {"method": "r²SCAN", "program": "dft", "energy_above_hull_meV_per_atom": 59, "magnetic_order": "antiferromagnetic", "kind_of_order_is_decided_in_this_method": false}, "notes_on_the_results": {"notes": ["By Löwdin's projections in the DFT code, Pt1's d orbitals hold 8.97 electrons, and dxy + dx²−y² − (dxz + dyz)/2 − dz² is 0.00, with z along the axis of Vzz; Pt2's d orbitals hold 8.98 electrons, and dxy + dx²−y² − (dxz + dyz)/2 − dz² is −0.03, with z along the axis of Vzz; Pt3's d orbitals hold 8.89 electrons, and dxy + dx²−y² − (dxz + dyz)/2 − dz² is +0.01, with z along the axis of Vzz. These counts move charge from anions to cations, so they compare only between sites with like neighbours, and to about 0.03 electron. A positive imbalance makes Vzz more positive, but uneven p orbitals, which aren't counted, often outweigh it.", "The gradient at Pt1, Pt2 and Pt3 is what is left of large parts that cancel.", "At Y, Ti, Si1 and Si2, a coarser mesh of k-points may change the gradient by up to a quarter, or by 0.04 × 10²¹ V/m² where it is small.", "We haven't compared a gradient at Pt1, Pt2 and Pt3 with measurement, so the known error doesn't cover it.", "Where the asymmetry is near 1, Vzz's sign and axis say little.", "The remaining notes are on the crystal's structure and ground state.", "The magnetic order is undecided, since the lowest states are too close to rank with confidence. DFT often gives a metal weak moments that the real one lacks, so this one's may not be real.", "Spin–orbit coupling takes the ground state's largest spin moment from 0.29 to 0.16 μB."]}, "run_times": {"this_property": ["r²SCAN single point with electric field gradients (20 atoms, 512 k-points, spin-polarised): 4.3 min on 16 vCPUs (Intel Xeon).", "r²SCAN single point with electric field gradients on a coarser k-mesh as a check (20 atoms, 288 k-points, spin-polarised): 4.6 min on 4 vCPUs (Intel Xeon).", "r²SCAN single point (20 atoms, 288 k-points, spin-polarised): 51 s on 16 vCPUs (AMD EPYC).", "Together these used 1.7 vCPU-hours."]}}